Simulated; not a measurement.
{"formula": "Cs3MoS3", "space_group": "C2/m", "property": "refractive index and optical absorption", "method": {"name": "r²SCAN+rVV10 by independent particles, moved to HSE06's gap, without excitons, local fields, phonons or spin–orbit coupling", "program": "dft", "known_error": "In our tests on 54 crystals with direct gaps over 1.2 eV, it missed the refractive index measured below the gap by 3% on average, while Abbe numbers were about a quarter too high, and absorption near the edge was often only half the measured."}, "notes": ["The onsets share the error of HSE06's gap. In our tests on 150 semiconductors to which it gave 1 to 4 eV, HSE06 missed the measured gap by 0.3 eV on average, and was up to about 1 eV too narrow in ionic ones.", "Coordinates of k are in the reciprocal axes of the conventional cell.", "The remaining notes are on the crystal's structure and ground state.", "The gap in r²SCAN+rVV10 is typically 20 to 30% too narrow, by our tests."], "values": {"refractive_index_at_long_wavelengths": 2.18, "electronic_permittivity": 4.75, "refractive_index_at_589_nm": 2.03, "refractive_index_at_589_nm_by_polarisation": {"nearly perpendicular to the ab plane": 1.94, "along b": 2.14, "at 6° from a": 2.27}, "birefringence_at_long_wavelengths": 0.168, "birefringence_at_589_nm": 0.337, "abbe_number": null, "onset_of_direct_absorption_at_1_per_μm_eV": 1.93, "onset_above_band_gap_eV": 0.15, "onset_of_direct_absorption_at_10_per_μm_eV": 1.99, "direct_absorption_at_589_nm_per_μm": 14, "efficiency_of_an_ideal_solar_cell_0.5_μm_thick_by_direct_absorption_percent": 19.4}, "structure": {"cell": {"a": 9.429, "b": 13.556, "c": 8.555, "beta": 117.02}, "sites": [["Cs", "4e", 0.25, 0.25, 0], ["Cs", "4h", 0, 0.1677, 0.5], ["Cs", "4i", 0.2684, 0, 0.3163], ["Mo", "4i", 0.3976, 0, 0.8605], ["S", "4i", 0.1576, 0, 0.8725], ["S", "8j", 0.0854, 0.3603, 0.2843]], "relaxed_in": "r²SCAN+rVV10", "starting_structure": "a guess, made by putting other elements into another crystal's structure, and relaxing or resizing it with learned potentials"}, "ground_state": {"method": "r²SCAN+rVV10", "program": "dft", "energy_above_hull_meV_per_atom": 0, "magnetic_order": "none"}, "notes_on_the_results": {"notes": ["Every transition is moved up by 0.66 eV, which makes the least direct gap 1.89 eV, as in HSE06. The band gap in HSE06 is 1.78 eV, and without phonons nothing is absorbed between the two.", "The transition across r²SCAN+rVV10's least direct gap, at a point near k = (0.33, 0, 0.13), is forbidden or nearly so: its Kane energy 2|p|²/m is under 0.01 eV. The first transition at that point whose mean Kane energy is 1 eV or more lies 2.12 eV higher. But absorption is strong just above that gap, so the transition across the least direct gap doesn't describe the edge.", "The polarisations' onsets lie close together: their spread, from where one reaches 1 per μm to where all do, is 0.07 eV.", "Up to 9 eV, the mean ε₂, smoothed by 0.1 eV, has 5 peaks, of which the lowest in energy and the most prominent are 2.3 at 2.1 eV, 8.1 at 4.2 eV, 3.8 at 5.1 eV and 4.7 at 7.3 eV.", "Light of 589 nm lies above the direct gap, so the index there is the real part of a complex one, which we haven't tested and which can change fast with the wavelength. The mean index doesn't rise from 656 nm to 486, where it is 2.58 and 2.20, so it has no Abbe number.", "Sunlight (AM1.5G) offers 20.3 mA/cm² above the band gap of 1.78 eV, of which a film 500 nm thick on a mirror, with no reflection at its front, absorbs 14.4 by direct transitions. With only the radiative loss of a perfect absorber with that gap, a film's efficiency would be 19.4%."]}, "run_times": {"this_property": ["HSE06 single point with band energies (14 atoms, 32 k-points, bands at 4 k-points): 15 s on 32 vCPUs (AMD EPYC).", "r²SCAN+rVV10 single point with independent-particle optics (14 atoms, 36 k-points, 18-point k-mesh for the optics, 153 bands, k·p interpolation between the k-points): 40 s on 4 vCPUs (AMD EPYC).", "r²SCAN+rVV10 single point with independent-particle optics (14 atoms, 36 k-points, 1 k-point for the optics, 34 empty bands): 26 s on 4 vCPUs (AMD EPYC).", "Together these used 12 vCPU-minutes."]}}